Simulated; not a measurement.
{"formula": "LiYBe2H8", "space_group": "P-3m1", "property": "orbital make-up of the electronic states", "method": {"name": "r²SCAN, with Löwdin's projections of the states", "program": "our DFT code", "known_error": "In our tests on 61 crystals, our DFT code and VASP agreed within 0.05 eV on a centre and 1 point on a share nine times in ten, but another choice of orbitals often changes a share by 10 to 60% of itself, and typically moves a centre by 0.1 eV, or by 0.3 for an early metal's d and 0.7 for a metal's p."}, "notes": ["Our DFT code projects the states on free atoms' orbitals, made orthogonal by Löwdin's method, and our own script averages over energy, so counts and shares are approximate.", "A shell's centre is the mean energy of the middle 80% of its filled states, over all its element's atoms, and its marks are the means around their 10% and 90% points. Its count includes its share of the bonds, so a formally empty shell has one too.", "Energies are from the valence-band top, and states are counted down to −12 eV, or −17 for Y 4d. A shell may have gaps between its marks, so its centre is a mean and needn't be a level. Weight in a distant band can pull a mark far out, and the centre too.", "The shares of the highest filled and the lowest empty state are means over any states that are degenerate with them. Those within 0.3 eV can differ, since a flatter band nearby can outweigh that state.", "The rest of the states lies in shells that aren't named, such as most elements' outer s, or in no orbital, as between the atoms. Most metals' empty p shells aren't projected on, so their neighbours' counts and shares take in part of that weight.", "The d shell of Y is wide enough to take in part of the neighbours' states, so its weight in the filled states can be too high.", "The remaining notes are on the crystal's structure and ground state.", "The gap in r²SCAN is typically 20 to 30% too narrow, by our tests."], "values": {"filled_shells": {"Y 4d": {"electrons_per_atom": 1.7, "centre_eV": -2.07, "lower_mark_eV": -4.1, "upper_mark_eV": -0.8}, "H 1s": {"electrons_per_atom": 1.1, "centre_eV": -2.11, "lower_mark_eV": -4.7, "upper_mark_eV": -0.4}}, "shares_within_0.3_eV_of_the_valence_band_top_percent": {"H 1s": 67, "Y 4d": 5, "the rest": 28}, "shares_within_0.3_eV_of_the_conduction_band_bottom_percent": {"Y 4d": 84, "H 1s": 7, "the rest": 9}, "shares_of_the_highest_filled_state_percent": {"H 1s": 68, "Y 4d": 3, "the rest": 29}, "shares_of_the_lowest_empty_state_percent": {"Y 4d": 84, "H 1s": 6, "the rest": 9}}, "structure": {"cell": {"a": 4.521, "c": 6.379}, "sites": [["Li", "1a", 0, 0, 0], ["Y", "1b", 0, 0, 0.5], ["Be", "2d", "1/3", "2/3", 0.2781], ["H", "2d", "1/3", "2/3", 0.5082], ["H", "6i", 0.1617, 0.8383, 0.2192]], "relaxed_in": "r²SCAN", "starting_structure": "a calculated one from the Alexandria database"}, "ground_state": {"method": "r²SCAN", "program": "our DFT code", "energy_above_hull_meV_per_atom": 28, "magnetic_order": "none"}, "notes_on_the_results": {"notes": ["The remaining notes are on the crystal's structure and ground state.", "The crystal's relaxation began in space group P-3 with 12 atoms in the primitive cell, and ended within 0.03 Å of the higher symmetry of space group P-3m1."]}, "run_times": {"this_property": ["Our DFT code, r²SCAN single point with density of states (12 atoms, 196 k-points, 1,764-point k-mesh for the density of states): 9 s on 16 vCPUs (Intel Xeon)."]}}